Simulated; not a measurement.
{"formula": "Cu5Zn", "space_group": "Amm2", "property": "orbital make-up of the electronic states", "method": {"name": "r²SCAN, with Löwdin's projections of the states", "program": "our DFT code", "known_error": "In our tests on 61 crystals, our DFT code and VASP agreed within 0.05 eV on a centre and 1 point on a share nine times in ten, but another choice of orbitals often changes a share by 10 to 60% of itself, and typically moves a centre by 0.1 eV, or by 0.3 for an early metal's d and 0.7 for a metal's p."}, "notes": ["Our DFT code projects the states on free atoms' orbitals, made orthogonal by Löwdin's method, and our own script averages over energy, so counts and shares are approximate.", "A shell's centre is the mean energy of the middle 80% of its filled states, over all its element's atoms, and its marks are the means around their 10% and 90% points. Its count includes its share of the bonds, so a formally empty shell has one too.", "In our tests against measurement (in arXiv:1505.05245 and arXiv:2007.11150), r²SCAN put the d states of Zn and Cd 1.6 to 3.2 eV too high.", "Energies are from the Fermi level, and states are counted down to −12 eV, or −17 for Zn 3d. A shell may have gaps between its marks, so its centre is a mean and needn't be a level. Weight in a distant band can pull a mark far out, and the centre too.", "Densities of states are of both spins, and are converged to about 5%, except beside narrow peaks and in dips. Those at the Fermi level are averaged over about 0.1 eV, so beside a steep edge they take in its tail."], "caution": "Some of these results are doubtful; see the notes after them.", "structure": {"cell": {"a": 4.166, "b": 2.566, "c": 13.19}, "sites": [["Cu", "2a", 0, 0, 0], ["Cu", "2a", 0, 0, 0.3304], ["Cu", "2a", 0, 0, 0.6653], ["Cu", "2b", 0.5, 0, 0.1126], ["Cu", "2b", 0.5, 0, 0.7763], ["Zn", "2b", 0.5, 0, 0.4442]], "relaxed_in": "r²SCAN", "starting_structure": "a calculated one from the Alexandria database"}, "values": {"filled_shells": {"Cu 3d": {"electrons_per_atom": 9.8, "centre_eV": -3.07, "lower_mark_eV": -4.5, "upper_mark_eV": -1.9}, "Zn 3d": {"electrons_per_atom": 10.0, "centre_eV": -7.77, "lower_mark_eV": -8.2, "upper_mark_eV": -7.0}}, "states_at_the_fermi_level_per_eV_per_atom": 0.29, "mean_states_per_eV_per_atom_in_ranges_from_the_fermi_level": {"−1.5 to 0 eV": 0.36, "−0.3 to 0 eV": 0.3, "0 to 0.3 eV": 0.26, "0 to 1.5 eV": 0.25}, "shares_at_the_fermi_level_percent": {"Cu 3d": 28, "the rest": 72}, "states_at_the_fermi_level_per_eV_per_atom_of_its_element": {"Cu 3d": 0.095, "Zn 3d": 0.008}}, "ground_state": {"method": "r²SCAN", "program": "our DFT code", "energy_above_hull_meV_per_atom": 13, "magnetic_order": "none"}, "notes_on_the_results": {"notes": ["Within 1.5 eV of the Fermi level the density of states, per eV and atom and averaged over about 0.1 eV, is highest (0.49) at the lower end of that range. Within 1.5 eV of the Fermi level it is lowest (0.23) at +0.65 eV.", "The rest of the states lies in shells that aren't named, such as most elements' outer s, or in no orbital, as between the atoms. At the Fermi level it is so large that the named shells are a poor description. Most metals' empty p shells aren't projected on, so their neighbours' counts and shares take in part of that weight.", "The remaining notes are on the crystal's structure and ground state.", "Another structure of this formula, one from Alexandria in space group C2/m, lies 12 meV per atom below the crystal."]}, "run_times": {"this_property": ["Our DFT code, r²SCAN single point with density of states (6 atoms, 1,764 k-points, 10,816-point k-mesh for the density of states): 2.1 min on 16 vCPUs (Intel Xeon)."]}}